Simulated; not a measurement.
{"formula": "Ca4Al6WO16", "space_group": "I-43m", "property": "relaxed structure and ground state", "method": {"name": "PBE", "program": "dft", "in_general": "The crystal is relaxed with density functional theory in a plane-wave PAW code, using PBE, a GGA functional, with spin. DFT starts from a learned potential's guess (PET-MAD or PET-OMat) where that lies near the starting structure, and from the starting structure too where the guess goes far. A few collinear magnetic orders are tried wherever a moment survives, and the relaxation keeps the starting symmetry unless such an order lowers it. All this is at 0 K, for perfectly ordered crystals, without zero-point energy, spin–orbit coupling, a Hubbard U or long-range dispersion forces."}, "structure": {"cell": {"a": 9.451}, "sites": [["Ca", "8c", 0.248, 0.248, 0.248], ["Al", "12d", 0.25, 0.5, 0], ["W", "2a", 0, 0, 0], ["O", "8c", 0.1091, 0.1091, 0.1091], ["O", "24g", 0.1535, 0.1535, 0.5444]], "relaxed_in": "PBE", "starting_structure": "a calculated one from the Materials Project", "before_relaxation": {"space_group": "I-43m", "cell": {"a": 9.46}, "sites": [["Ca", "8c", 0.249, 0.249, 0.249], ["Al", "12d", 0.25, 0.5, 0], ["W", "2a", 0, 0, 0], ["O", "8c", 0.1104, 0.1104, 0.1104], ["O", "24g", 0.1534, 0.1534, 0.5437]]}}, "values": {"volume_Å3_per_atom": 15.63, "density_g_per_cm3": 3.0, "formation_energy_eV_per_atom": -2.931, "band_gap_eV": 3.99, "least_direct_gap_eV": 3.99, "magnetic_order": "none"}, "notes_on_the_results": {"notes": ["Relaxed Ca₄Al₆WO₁₆: space group I-43m, 27 atoms in the primitive cell, 15.63 Å³ per atom, 3.00 g/cm³", "Neighbours: Ca has 7 O (1 at 2.27, 3 at 2.33 and 3 at 3.07 Å). Al has 4 O at 1.76 Å [AlO₄ tetrahedron, angles 105 to 118°]. W has 4 O at 1.79 Å [WO₄ tetrahedron]. O1 has 1 W at 1.79 Å and 1 Ca at 2.27 Å. O2 has 2 Al at 1.76 Å (143° apart) and 2 Ca at 2.33 and 3.07 Å. The shortest Al–Al distance is 3.34 Å and Ca–Al 3.34 Å.", "Formation energy: −2.931 eV per atom, from fcc Ca (space group Fm-3m), fcc Al (space group Fm-3m), bcc W (space group Im-3m) and O₂ molecules.", "Magnetism: no moments survive from a start with parallel spins.", "Band gap (PBE): 3.99 eV, direct, at Γ."]}, "run_times": {"this_calculation": ["The learned potential PET-MAD, first guess at the structure, which DFT may not use (27 atoms): 17 s on 4 vCPUs (AMD EPYC).", "PBE single point, 2 runs (27 atoms): 17 s (3×3×3 k-mesh, spin-polarised) and 22 s (5×5×5 k-mesh) on 4 vCPUs (AMD EPYC).", "PBE relaxation (27 atoms, 3×3×3 k-mesh, 6 steps): 13 s on 4 vCPUs (AMD EPYC).", "PBE single point with band energies, 2 runs (27 atoms, 3×3×3 k-mesh): 11 s (bands at 2 k-points) and 27 s (bands at 22 k-points) on 4 vCPUs (AMD EPYC).", "Together these used 7.1 vCPU-minutes."]}}